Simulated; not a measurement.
{"formula": "BaTiO3", "space_group": "R3m", "property": "a dopant's or impurity's charge states, levels and formation energy", "of": {"defect": "Cu on Ti's site"}, "series": ["Guests on Ti's site in BaTiO3 (R3m)", "Cu on Ti's site in different crystals"], "results": {"r²SCAN": {"method": {"name": "r²SCAN supercell at one k-point, searched from several starting structures in PBEsol, corrected for its size, and set against HSE06's band edges, with the energies of the states that are stable or nearly so from a larger supercell of 130 atoms", "program": "VASP 6.6.1 for the supercells and the alignment of the band edges, and our DFT code for the host's permittivities, gap in HSE06 and competing phases, with our own scripts for the search, the relaxations and the size correction", "known_error": "As it's run here, against 45 measured levels of 3d metals on a site (19 in Si or Ge), this method was 0.21 eV off on average, or 17% of the gap (101% at worst), and mostly too high, where guessing mid-gap is 24% off. Any that it didn't find in the gap (8) count as at its edge. That missed our pass mark, since it often mistook the change from one guest to another. As it's run here, 30 levels of 3d metals were 0.19 eV from measured ones on average, or 22% of their mean depth, and mostly too high. Any that it didn't find in the gap (1) count as at its edge. The tests of the method as it's run here weren't blind: the calculation, and our rules for which values count, were refined after results on those cases had been seen, though nothing was fitted to them. With earlier builds and no larger supercell, a blind test passed our mark on 28 levels of Ti to Cu, nearly all in tetrahedral semiconductors, whose depths were 0.18 eV from measured ones on average (21% of the mean depth), though both in gaps of over 3.5 eV were 0.8 eV too high. Formation energies were checked only for 8 interstitial 3d metals in Si, and were 0.43 eV (16%) from measured ones on average, and mostly too low.", "formation_energies": "They are VASP's, all raised by 0.15 eV, which is our DFT code's difference from it on single points at a charge of −2, each with its own elements. That is because VASP's PAW files here are lighter."}, "values": {"host_band_gap_in_HSE06_eV": 3.96, "stable_charges": null, "transition_levels": [{"charges": "0/-1", "above_valence_band_eV": null, "below_conduction_band_eV": null}, {"charges": "-1/-2", "above_valence_band_eV": 1.59, "below_conduction_band_eV": 2.37}, {"charges": "-2/-3", "above_valence_band_eV": 2.81, "below_conduction_band_eV": 1.15}], "formation_energy_with_fermi_level_at_valence_band_top_eV": {"0": null, "-1": 2.75, "-2": 4.35, "-3": 7.16}, "formation_energy_with_fermi_level_in_mid_gap_eV": 0.39, "growth_for_these_energies": {"favours_the_defect": "most", "chemical_potentials_from_elements_at_0_K_eV": {"Cu": -0.47, "Ti": -8.9}, "in_equilibrium_with": ["O₂ gas at 1000 K and 1 bar", "solid CuO from the Materials Project", "solid Ba₂TiO₄ from the Materials Project"]}, "unpaired_electrons": {"-1": 2, "-2": 1, "-3": 0}, "capture_of_a_carrier": {"charge_before": -1, "captures": "electron", "zero_phonon_line_eV": 2.37, "relaxation_energy_eV": 0.8, "mean_phonon_energy_meV": 74, "huang_rhys_factor": 10.8, "classical_barrier_to_nonradiative_capture_eV": 0.76, "emission_peak_if_radiative_eV": 1.56, "emission_width_at_300_K_eV": 0.61}}, "bader_charges": {"method": "Bader's partition of r²SCAN's density in our DFT code, on VASP's structures and spins, in units of e. They are usually much smaller than formal charges.", "by_the_cell's_charge": {"+1": {"guest": 1.48, "atom_that_it_replaces": 2.3, "nearest_neighbours": [{"element": "O", "count": 6, "mean_charge": -1.14, "in_the_perfect_crystal": -1.29}]}, "−1": {"guest": 1.43, "atom_that_it_replaces": 2.3, "nearest_neighbours": [{"element": "O", "count": 6, "mean_charge": -1.24, "in_the_perfect_crystal": -1.29}]}, "−2": {"guest": 1.24, "atom_that_it_replaces": 2.3, "nearest_neighbours": [{"element": "O", "count": 6, "mean_charge": -1.26, "in_the_perfect_crystal": -1.29}]}, "−3": {"guest": 0.88, "atom_that_it_replaces": 2.3, "nearest_neighbours": [{"element": "O", "count": 6, "mean_charge": -1.26, "in_the_perfect_crystal": -1.29}]}}}, "second_code": {"method": "Our DFT code repeated the stable states in r²SCAN as single points on VASP's structures and spins, with its own PAW files and its own energies of the elements. It then searched each for a lower electronic state, with the spin free and the atoms held. The structures, the band edges, any change in a larger supercell and any hydrogen-like estimate are taken from the first calculation, so those aren't checked.", "levels_above_valence_band": {"(−1/−2)": {"VASP_eV": 1.59, "dft_eV": 1.63, "difference_as_percent_of_the_gap": 0.9}, "(−2/−3)": {"VASP_eV": 2.81, "dft_eV": 2.86, "difference_as_percent_of_the_gap": 1.3}}, "formation_energy_from_the_elements_in_mid_gap": {"VASP_eV": 8.67, "dft_eV": 8.82, "difference_as_percent": 1.7}, "search_by_charge": {"+1": "It found no state more than 0.05 eV lower.", "−1": "It found no state more than 0.05 eV lower.", "−2": "It found no state more than 0.05 eV lower.", "−3": "It found no state more than 0.05 eV lower."}}, "g0w0": {"method": "Our DFT code ran G₀W₀ from r²SCAN, without spin–orbit coupling, on the host's own cell, with a k-mesh of 4×4×4, and on the defect's closed shells, with the supercell's 60 sites and one k-point. A closed shell's quasiparticle gives the level with the atoms held, and our own code corrects that for the cell's size, taking its charge as a point. VASP's energy of the relaxation that follows is added where an electron leaves, and subtracted where one arrives. A level that takes several electrons at once is the mean of its steps. These levels weren't converged in the cell's size or checked against measurements, and a d or f level can depend strongly on the functional from which G₀W₀ starts.", "host's_gap_eV": 4.08, "levels": {"(−2/−3)": {"r²SCAN's_level_as_percent_of_HSE06's_gap": 71, "doubt": "Our DFT code warned of this quasiparticle, or it mixes several of r²SCAN's orbitals.", "G₀W₀'s_level_above_its_valence_band_eV": 3.62, "as_percent_of_its_gap": 89, "steps": [{"from_charge": -3, "to_charge": -2, "G₀W₀'s_level_with_the_atoms_held_eV": 2.89, "r²SCAN's_relaxation_energy_eV": 0.6, "change_in_a_larger_supercell_eV": 0.12}]}}}}, "HSE06": {"method": {"name": "HSE06 supercell at one k-point, with the atoms relaxed from where r²SCAN left them after a search in PBEsol, and also from where the other hybrid did, and corrected for its size, with r²SCAN's changes of energy in a larger supercell of 130 atoms", "program": "Our DFT code, after the semilocal runs in VASP 6.6.1, with our own scripts for the search, the relaxations and the size correction", "known_error": "As it's run here, against 45 measured levels of 3d metals on a site (19 in Si or Ge), this method was 0.18 eV off on average, or 16% of the gap (101% at worst), where guessing mid-gap is 24% off. Any that it didn't find in the gap (7) count as at its edge. That missed our pass mark, since it often mistook the change from one guest to another. As it's run here, 30 levels of 3d metals were 0.18 eV from measured ones on average, or 21% of their mean depth. Any that it didn't find in the gap (5) count as at its edge. The tests of the method as it's run here weren't blind: the calculation, and our rules for which values count, were refined after results on those cases had been seen, though nothing was fitted to them."}, "values": {"host_band_gap_eV": 4.16, "stable_charges": null, "transition_levels": [{"charges": "+1/-1", "above_valence_band_eV": null, "below_conduction_band_eV": null}, {"charges": "-1/-2", "above_valence_band_eV": 0.98, "below_conduction_band_eV": 3.18}, {"charges": "-2/-3", "above_valence_band_eV": 3.08, "below_conduction_band_eV": 1.08}]}}, "DD-RSH-CAM": {"method": {"name": "DD-RSH-CAM supercell at one k-point, with the atoms relaxed from where r²SCAN left them after a search in PBEsol, and also from where the other hybrid did, and corrected for its size, with r²SCAN's changes of energy in a larger supercell of 130 atoms", "program": "Our DFT code, after the semilocal runs in VASP 6.6.1, with our own scripts for the search, the relaxations and the size correction", "known_error": "As it's run here, against 42 measured levels of 3d metals on a site (19 in Si or Ge), this method was 0.23 eV off on average, or 19% of the gap (89% at worst), where guessing mid-gap is 24% off. Any that it didn't find in the gap (7) count as at its edge. That missed our pass mark, since it often mistook the change from one guest to another. It gave no value for 3 more. As it's run here, 27 levels of 3d metals were 0.44 eV from measured ones on average, or 51% of their mean depth. We count that as a miss. Any that it didn't find in the gap (7) count as at its edge. It gave no value for 3 more, which may be the harder ones. The tests of the method as it's run here weren't blind: the calculation, and our rules for which values count, were refined after results on those cases had been seen, though nothing was fitted to them."}, "values": {"host_band_gap_eV": 5.19, "stable_charges": null, "transition_levels": [{"charges": "+1/-2", "above_valence_band_eV": null, "below_conduction_band_eV": null}, {"charges": "-2/-3", "above_valence_band_eV": 4.49, "below_conduction_band_eV": 0.7}]}}}, "formation_energy_from_the_elements_in_mid_gap": {"about": "The guest comes from its element at 0 K, and any atom that it replaces returns to its own, so no compound limits their chemical potentials. The Fermi level is in the middle of HSE06's gap, and each method has its own lowest charge there. The elements have r²SCAN's structures and magnetic orders in each method, but for weak moments and moves worth under 0.05 eV, and any change that r²SCAN found in a larger supercell is added in each. Unless it's noted otherwise, the r²SCAN and rev-vdW-DF2 values are VASP's, shifted by our DFT code's difference from it on single points in r²SCAN. The HSE06 value comes from the same code and supercells as its levels, with no dispersion forces. The rev-vdW-DF2 value comes from single points in VASP on r²SCAN's structures and spins, at each charge within 0.5 eV of the lowest in r²SCAN. HSE06's and rev-vdW-DF2's formation energies haven't been checked against measurements.", "r²SCAN": {"program": "VASP, shifted towards our DFT code", "charge": -2, "energy_eV": 8.82}, "HSE06": {"no_value": "It isn't settled in this method."}, "rev-vdW-DF2": {"program": "VASP, shifted towards our DFT code", "charge": -2, "energy_eV": 8.65}, "agreement": {"on_the_sign": "they agree", "spread_eV": 0.17, "spread_as_percent_of_the_mean_size": 2}}, "explaining_quantities": {"about": "These are for the first supercell, and the charges that came out stable, except those whose energy is only an estimate. Each functional relaxes from the last one's structure, and stops once it's predicted to gain under 8 meV more (16 in r²SCAN, after its first step), so distances may be a few hundredths of an Å off its own minimum, or still the last one's. One k-point can split bonds that should be equal, by as much as 6% for a soft centre in a narrow gap, and so a splitting of that size doesn't show a real distortion. A guest's move off its site may be false too. Orbitals are Kohn–Sham ones at the supercell's one k-point, which misses the band edges, and count from that functional's own valence-band top with no correction for the cell's charge, so they aren't transition levels. The nearest atoms needn't all be bonded.", "host_band_edges_on_r²SCAN's_structure_with_the_mean_potentials_aligned": {"r²SCAN": {"valence_band_top_eV": 0.0, "conduction_band_bottom_eV": 2.83}, "HSE06": {"valence_band_top_eV": -0.73, "conduction_band_bottom_eV": 3.23}}, "host_static_permittivity_in_r²SCAN_principal_values": [23.8, 46.5, 46.5], "r²SCAN": {"moments_and_shares": "within VASP's atomic spheres", "nearest_atoms_of_the_replaced_atom_Å": {"O": [1.89, 1.89, 1.9, 2.13, 2.14, 2.14]}, "by_charge": {"+1": {"is_settled": false, "nearest_atoms_Å": {"O": [1.92, 1.93, 1.94, 2.04, 2.05, 2.05]}, "guest_off_its_site_Å": 0.13, "largest_move_of_a_host_atom_Å": 0.08, "the_cell's_moment_μB": 0, "highest_filled_orbital": {"eV": -0.01, "percent_on_the_guest": 0}, "lowest_empty_orbital": {"eV": 0.34, "percent_on_the_guest": 31}}, "-1": {"is_settled": false, "nearest_atoms_Å": {"O": [2.03, 2.06, 2.07, 2.07, 2.08, 2.1]}, "guest_off_its_site_Å": 0.11, "largest_move_of_a_host_atom_Å": 0.11, "the_cell's_moment_μB": 2, "moment_on_the_guest_μB": 0.92, "highest_filled_orbital": {"eV": -0.08, "percent_on_the_guest": 0}, "lowest_empty_orbital": {"eV": 0.78, "percent_on_the_guest": 50}}, "-2": {"is_settled": false, "nearest_atoms_Å": {"O": [2.04, 2.07, 2.08, 2.1, 2.21, 2.24]}, "guest_off_its_site_Å": 0.1, "largest_move_of_a_host_atom_Å": 0.26, "the_cell's_moment_μB": 1, "moment_on_the_guest_μB": 0.67, "highest_filled_orbital": {"eV": 0.74, "percent_on_the_guest": 63}, "lowest_empty_orbital": {"eV": 1.52, "percent_on_the_guest": 67}}, "-3": {"is_settled": false, "nearest_atoms_Å": {"O": [2.09, 2.09, 2.1, 2.26, 2.27, 2.31]}, "guest_off_its_site_Å": 0.04, "largest_move_of_a_host_atom_Å": 0.22, "the_cell's_moment_μB": 0, "highest_filled_orbital": {"eV": 2.06, "percent_on_the_guest": 79}, "lowest_empty_orbital": {"eV": 2.96, "percent_on_the_guest": 2}}}}, "HSE06": {"moments_and_shares": "Hirshfeld's and Voronoi's, in our DFT code", "nearest_atoms_of_the_replaced_atom_Å": {"O": [1.85, 1.85, 1.86, 2.18, 2.19, 2.19]}, "by_charge": {"+1": {"is_settled": false, "nearest_atoms_Å": {"O": [1.98, 1.99, 1.99, 2.01, 2.01, 2.06]}, "guest_off_its_site_Å": 0.29, "largest_move_of_a_host_atom_Å": 0.09, "the_cell's_moment_μB": 4, "moment_on_the_guest_μB": 1.08, "highest_filled_orbital": {"eV": -0.12, "percent_on_the_guest": 0}, "lowest_empty_orbital": {"eV": 1.6, "percent_on_the_guest": 1}}, "-1": {"is_settled": false, "nearest_atoms_Å": {"O": [1.98, 2.01, 2.03, 2.12, 2.13, 2.14]}, "guest_off_its_site_Å": 0.11, "largest_move_of_a_host_atom_Å": 0.11, "the_cell's_moment_μB": 2, "moment_on_the_guest_μB": 1.03, "highest_filled_orbital": {"eV": -0.12, "percent_on_the_guest": 0}, "lowest_empty_orbital": {"eV": 2.06, "percent_on_the_guest": 50}}, "-2": {"is_settled": false, "nearest_atoms_Å": {"O": [2.04, 2.07, 2.11, 2.14, 2.22, 2.26]}, "guest_off_its_site_Å": 0.11, "largest_move_of_a_host_atom_Å": 0.3, "the_cell's_moment_μB": 1, "moment_on_the_guest_μB": 0.78, "highest_filled_orbital": {"eV": -0.05, "percent_on_the_guest": 28}, "lowest_empty_orbital": {"eV": 3.43, "percent_on_the_guest": 70}}, "-3": {"is_settled": false, "nearest_atoms_Å": {"O": [2.13, 2.13, 2.13, 2.33, 2.33, 2.37]}, "guest_off_its_site_Å": 0.04, "largest_move_of_a_host_atom_Å": 0.3, "the_cell's_moment_μB": 0, "highest_filled_orbital": {"eV": 1.81, "percent_on_the_guest": 77}, "lowest_empty_orbital": {"eV": 4.36, "percent_on_the_guest": 1}}}}, "DD-RSH-CAM": {"moments_and_shares": "Hirshfeld's and Voronoi's, in our DFT code", "nearest_atoms_of_the_replaced_atom_Å": {"O": [1.84, 1.84, 1.85, 2.19, 2.2, 2.2]}, "by_charge": {"+1": {"is_settled": false, "nearest_atoms_Å": {"O": [1.94, 1.98, 1.99, 1.99, 1.99, 2.05]}, "guest_off_its_site_Å": 0.3, "largest_move_of_a_host_atom_Å": 0.1, "the_cell's_moment_μB": 4, "moment_on_the_guest_μB": 1.31, "highest_filled_orbital": {"eV": -0.1, "percent_on_the_guest": 0}, "lowest_empty_orbital": {"eV": 3.14, "percent_on_the_guest": 4}}, "-2": {"is_settled": false, "nearest_atoms_Å": {"O": [2.06, 2.08, 2.14, 2.16, 2.21, 2.27]}, "guest_off_its_site_Å": 0.09, "largest_move_of_a_host_atom_Å": 0.31, "the_cell's_moment_μB": 1, "moment_on_the_guest_μB": 0.89, "highest_filled_orbital": {"eV": -0.18, "percent_on_the_guest": 0}, "lowest_empty_orbital": {"eV": 5.31, "percent_on_the_guest": 0}}, "-3": {"is_settled": false, "nearest_atoms_Å": {"O": [2.17, 2.17, 2.17, 2.32, 2.32, 2.36]}, "guest_off_its_site_Å": 0.02, "largest_move_of_a_host_atom_Å": 0.32, "the_cell's_moment_μB": 0, "highest_filled_orbital": {"eV": 1.1, "percent_on_the_guest": 72}, "lowest_empty_orbital": {"eV": 5.4, "percent_on_the_guest": 0}}}}}, "structure": {"host": {"relaxed_in": "r²SCAN", "relaxed_by": "our DFT code", "cell": {"a": 5.68, "c": 6.994}, "sites": [["Ba", "3a", 0, 0, 0], ["Ti", "3a", 0, 0, 0.4865], ["O", "9b", 0.1634, 0.8366, 0.3496]], "starting_structure": "a measured one from the Crystallography Open Database"}, "defect_in_r²SCAN": {"supercell_vectors_Å": [[-5.68, 6.558, -4.663], [2.84, 8.198, 4.663], [5.68, 6.558, -4.663]], "the_16_nearest_atoms_from_the_guest_by_charge_Å": {"+1, not settled": [["O", 0.02, 1.58, -1.09], ["O", -1.35, -0.78, -1.13], ["O", 1.37, -0.81, -1.11], ["O", -1.43, 0.85, 1.19], ["O", 1.44, 0.81, 1.21], ["O", -0.01, -1.65, 1.21], ["Ba", 2.81, -1.62, 1.11], ["Ba", -2.81, -1.62, 1.12], ["Ba", 0.0, 3.24, 1.12], ["Ba", -2.79, 1.61, -1.19], ["Ba", 0.0, 0.0, 3.44], ["Ba", 2.8, 1.62, -1.19], ["Ba", 0.0, -3.23, -1.19], ["Ba", 0.0, 0.0, -3.47], ["Ti", 2.87, 1.66, 2.23], ["Ti", -0.01, -3.33, 2.22]], "-1, not settled": [["O", -1.44, -0.83, -1.18], ["O", 1.48, -0.84, -1.18], ["O", -1.44, 0.86, 1.22], ["O", 0.01, 1.71, -1.17], ["O", 0.01, -1.67, 1.24], ["O", 1.47, 0.86, 1.23], ["Ba", 0.0, -3.23, -1.16], ["Ba", -2.81, -1.63, 1.14], ["Ba", -2.8, 1.64, -1.17], ["Ba", 2.83, -1.62, 1.16], ["Ba", 2.83, 1.64, -1.17], ["Ba", 0.0, 0.02, -3.47], ["Ba", 0.01, 0.02, 3.47], ["Ba", 0.0, 3.28, 1.14], ["Ti", -2.84, 1.65, 2.25], ["Ti", 2.85, 1.66, 2.24]], "-2, not settled": [["O", -1.45, -0.84, -1.17], ["O", 1.45, 0.85, 1.22], ["O", 1.49, -0.86, -1.19], ["O", -1.46, 0.85, 1.25], ["O", 0.0, 1.83, -1.24], ["O", 0.0, -1.8, 1.34], ["Ba", 0.01, -3.24, -1.15], ["Ba", -2.81, -1.64, 1.15], ["Ba", -2.8, 1.64, -1.16], ["Ba", 2.8, 1.63, -1.18], ["Ba", 2.81, -1.64, 1.16], ["Ba", 0.01, 0.02, -3.47], ["Ba", 0.0, 3.28, 1.13], ["Ba", 0.0, -0.02, 3.48], ["Ti", 2.82, 1.64, 2.24], ["Ti", -2.75, -1.59, -2.37]], "-3, not settled": [["O", 1.54, -0.91, -1.08], ["O", -0.01, 1.78, -1.09], ["O", -1.55, -0.91, -1.08], ["O", 1.5, 0.88, 1.45], ["O", -1.52, 0.86, 1.46], ["O", -0.01, -1.79, 1.46], ["Ba", -0.01, 0.0, -3.33], ["Ba", 2.8, 1.6, -1.02], ["Ba", -0.01, -3.24, -1.01], ["Ba", -2.81, 1.61, -1.01], ["Ba", 2.78, -1.62, 1.29], ["Ba", -0.02, 3.22, 1.28], ["Ba", -2.8, -1.63, 1.27], ["Ba", 0.0, -0.01, 3.57], ["Ti", -0.03, 3.23, -2.23], ["Ti", 2.77, -1.62, -2.26]]}}}, "notes": {"on all the methods": ["Charges from +1 to −3 were calculated, in a supercell of 60 atoms whose images lie 9.8 Å apart. There, at one mean-value k-point, away from Γ, VASP relaxed 68 defect structures with PBEsol, and then, with r²SCAN, the best at each charge that the defect held. A relaxation stops, often at its first step in the second functional, once it is predicted to gain under 4 meV more in the first or 8 meV in the second (16 after its first step), and that gain is counted. One that runs out of steps may have up to 50 meV left. The size correction (after Kumagai and Oba) uses a static permittivity of 24 to 47 by axis. Of the structures in PBEsol, 32 began from random distortions, at charges of +1, −1, −2 and −3. Where PBEsol left other forms near the best there, the lowest few were relaxed in r²SCAN too. Last, at +1, nine in PBEsol began with two of the host's O atoms joined. That stage found no clearly lower state that is counted. Since the first supercell's size can decide between close structures, one more of them, at a charge of +1, was relaxed in r²SCAN in a larger one too. No clearly lower state came of that.", "Only the nearest neighbours are listed, so longer bonds may be left out.", "Every value leaves out spin–orbit coupling, which in r²SCAN hardly changes the host's gap.", "The host was relaxed with its symmetry kept. On a coarser k-mesh that both codes took, VASP's gap with the supercell's PAW files differs from our DFT code's in HSE06 by −0.079 eV (−2.0%), and in DD-RSH-CAM by −0.089 eV (−1.8%). The conduction-band bottom is set by our DFT code's gap, so depths below it from VASP's cells would change by as much against VASP's own.", "DD-RSH-CAM's share of exact exchange comes from the electronic permittivity in r²SCAN, and wasn't made self-consistent. Fitted to the screening in the random-phase approximation on r²SCAN's bands, its inverse range is 1.46 Å⁻¹.", "The search can still miss a lower structure. In 91 settled defects of a random sample, twelve further random starting structures at each charge that they held lowered the least energy at some Fermi level by over 0.1 eV in 11, in r²SCAN's first supercell. The median of those falls was 0.4 eV (17% of the gap), and the largest 1.9 eV. Counting unstable charges too, 27 of 424 states fell by over 0.1 eV. This record's values include no such further random structures.", "To scale any error here, 0.1 eV is 2.5% of this crystal's gap in HSE06. The tests and other runs of ours that the methods' notes cite mostly used earlier builds of the programs."], "on r²SCAN": ["Aligned by the mean electrostatic potential, HSE06's valence-band top lies 0.73 eV below r²SCAN's, and its conduction-band bottom 0.41 eV above r²SCAN's, whose gap is 2.83 eV with the supercell's settings. Unless it is said below, a deep level stays put while those edges move, so its depth changes by that edge's shift.", "With r²SCAN, VASP also relaxed the states that are stable or nearly so in a larger supercell, of 130 atoms whose images lie 12.7 Å apart, and corrected them likewise. That changed their energies by +0.12 eV at +1, +0.03 eV at −1, +0.16 eV at −2 and +0.28 eV at −3. The results include those changes, while the structures and the relaxation that follows a capture are the first cell's. Any other charge takes the change of the nearest one that was repeated. Counting from the valence-band top, the first cell alone gave (+1/−1) unsettled at 0.65 eV; (−1/−2) at 1.46 eV; (−2/−3) at 2.69 eV. A still larger cell might move (−1/−2), (−2/−3) and the formation energy by up to as much again, either way.", "The level (0/−1) isn't given: a further hole may well be held like the one before it, but this method can't show how deeply.", "At a charge of −2, with one unpaired electron and 65% of the atoms' spin on one Cu, it has 6 O at 2.04 to 2.24 Å, where Ti had 6 O at 1.87 to 2.16 Å. At a charge of −1, with two unpaired electrons and 46% of the atoms' spin on one Cu, it has 6 O at 2.03 to 2.10 Å, where Ti had 6 O at 1.87 to 2.16 Å. At a charge of +1, it has 6 O at 1.92 to 2.05 Å, where Ti had 6 O at 1.87 to 2.16 Å.", "At a charge of −1 the defect can capture an electron from the conduction-band bottom, which frees 2.37 eV. The atoms then move, by 1.5 amu^½ Å in mass-weighted distance, and give 0.80 eV to phonons, so the emission peaks at 1.56 eV. Of that relaxation, 0.39 eV is the correction for the cell's size, mostly for the ions' polarisation beyond it. The motion and its forces are only those within the cell. By the forces that set off that motion, the phonons' mean energy is 74 meV, and so the Huang–Rhys factor is 11. That makes the band 0.57 eV wide at half its height in the cold, and 0.61 eV at 300 K. The two states' parabolas cross 0.76 eV up, which is the classical barrier to capture without light. Any error in HSE06's gap passes into these energies. Stiff modes rule the phonons' mean energy, so the Huang–Rhys factor is a lower bound. This isn't the light of a transition within Cu's own d or f shells, which wasn't calculated. The electron is taken from its band's edge, though by this method it first traps itself in this crystal, by 0.26 eV, which would lower the zero-phonon line by as much. In our tests of an earlier version of this method in GaN, emission peaks were 0.15 to 0.9 eV too low, or 4 to 26% of its gap.", "Where Cu has a partly filled d or f shell, its levels are less sure, since r²SCAN misplaces such a shell.", "At a charge of +1, but for the move of the valence-band top to HSE06's, holes are bound hardly more deeply than in the perfect crystal, if at all, and may lie on the host. So that charge isn't counted. Whether a charge more positive than 0 is stable isn't known, since that turns on an energy that this method can't give.", "These numbers aren't settled, and are only for information. The charges that came out stable are +1, −1, −2 and −3. With the Fermi level at the valence-band top, the formation energy came out at 1.53 eV at a charge of +1 and 2.74 eV or less at 0. A bound isn't a run's energy, but that of the next charge with a weakly bound carrier added. Counted from the valence-band top, the runs put the level (+1/−1) at 0.61 eV.", "O₂ is taken as no richer than at 1000 K and 1 bar, and all else is at 0 K. With the Fermi level less than 1.79 eV below the conduction-band bottom its energy is below zero, so it would form until it had pushed the Fermi level back.", "In such a compound of Ti, HSE06's gap may be too wide as well as too narrow, and the levels' depths err with it. The edges' error also passes into the formation energies of charged states, and of those with a shallow or localised carrier.", "The chemical potentials rest on energies at 0 K in r²SCAN, by our DFT code, of the elements, the host and any competing phases, each relaxed within its symmetry and searched for lower magnetic states in small cells. Those phases were picked from lists of known and predicted crystals by earlier calculations and learned potentials' estimates, so one may have been missed. Unmeasured cells that seem to be only the host with a little of the guest weren't counted."], "on HSE06": ["Our DFT code then relaxed the perfect cell and five of the defect's structures in HSE06, on the same lattice. The perfect cell's atoms moved by up to 0.04 Å, which gained 0.23 eV, and the defect's structures were given the same moves beforehand. The valence-band top and the gap of 4.16 eV are HSE06's by our DFT code for the crystal's own cell, whose atoms were relaxed likewise, but on a k-mesh and with its symmetry kept. That widened the gap by 0.20 eV.", "The study in r²SCAN has these doubts. At a charge of +1, but for the move of the valence-band top to HSE06's, holes are bound hardly more deeply than in the perfect crystal, if at all, and may lie on the host. So that charge isn't counted. Whether a charge more positive than 0 is stable isn't known, since that turns on an energy that this method can't give. The hybrid started only from its structures and what those became in the other hybrid, so a level beside a charge of +1 isn't settled here either.", "At each structure's end our DFT code searched for a lower electronic state, with the net spin free. The atoms were held in that search, so it can miss a state that is lower only once they have moved. For the states that count it found none more than 0.03 eV lower.", "At a charge of +1 the defect was also relaxed from the structure and spin that it has in DD-RSH-CAM, which gave the state that counts, whose gain on relaxing is from there.", "With r²SCAN, VASP also relaxed the states that are stable or nearly so in a larger supercell, of 130 atoms whose images lie 12.7 Å apart, and corrected them likewise. That changed their energies by +0.12 eV at +1, +0.03 eV at −1, +0.16 eV at −2 and +0.28 eV at −3. HSE06 wasn't run in that cell, and its energies at those charges are given the same changes. A still larger cell might move a level by up to as much again, either way. Any other charge takes the change of the nearest one that was repeated.", "As the Fermi level rises through the gap, the defect's charge seems to go from +1 to −1, then −2, then −3. (+1/−1) isn't settled: at a charge of 0, a further hole may well be held like the one before it, but this method can't show by how much. Whatever that state's energy, the charges +1 and −1 cross 0.53 eV above the valence-band top and 3.63 eV below the conduction-band bottom, so the acceptor level is at least that deep.", "Counting from the valence-band top, the study from r²SCAN's energies, in HSE06's gap of 3.96 eV on r²SCAN's structure, has (+1/−1) unsettled at 0.61 eV; (−1/−2) at 1.59 eV; (−2/−3) at 2.81 eV. Not all of that study's levels are settled.", "At a charge of −3, it has 6 O at 2.13 to 2.37 Å, where Ti had 6 O at 1.83 to 2.22 Å. At a charge of −2, with one unpaired electron and 76% of the atoms' spin on one Cu, it has 6 O at 2.04 to 2.26 Å, where Ti had 6 O at 1.83 to 2.22 Å. At a charge of −1, with two unpaired electrons and 51% of the atoms' spin on one Cu, it has 6 O at 1.98 to 2.14 Å, where Ti had 6 O at 1.83 to 2.22 Å. At a charge of +1, with four unpaired electrons and 72% of the atoms' spin on one Cu and two O, it has 6 O at 1.98 to 2.06 Å, where Ti had 6 O at 1.83 to 2.22 Å, and lies 0.3 Å off the site.", "The defect's own relaxation in HSE06 gained 0.02 eV at +1, 0.06 eV at −1, 0.08 eV at −2 and 0.21 eV at −3.", "Of that relaxation, 0.32 eV is the correction for the cell's size, mostly for the ions' polarisation beyond it. The motion and its forces are only those within the cell. By the forces that set off that motion, the phonons' mean energy is 73 meV, and so the Huang–Rhys factor is 14. That makes the band 0.64 eV wide at half its height in the cold, and 0.67 eV at 300 K. The two states' parabolas cross 1.1 eV up, which is the classical barrier to capture without light. Any error in HSE06's gap passes into these energies. Stiff modes rule the phonons' mean energy, so the Huang–Rhys factor is a lower bound. This isn't the light of a transition within Cu's own d or f shells, which wasn't calculated. This hybrid's light, as it's calculated here, wasn't checked against measurement.", "Where Cu has a partly filled d or f shell, its levels are less sure, since its starting structures and spins come from semilocal functionals, and a hybrid too can misplace such a shell.", "In such a compound of Ti, HSE06's gap may be too wide as well as too narrow, and the levels' depths err with it.", "The search can miss holes that are trapped on separate anions, and the hybrid was given a further start for them only where its notes say so, on one choice of atoms. So a state with several holes may lie lower than any here, by some tenths of an eV or more, which would move or add levels on the valence band's side."], "on DD-RSH-CAM": ["Our DFT code then relaxed the perfect cell and five of the defect's structures in DD-RSH-CAM, on the same lattice. The perfect cell's atoms moved by up to 0.04 Å, which gained 0.33 eV, and the defect's structures were given the same moves beforehand. The valence-band top and the gap of 5.19 eV are DD-RSH-CAM's by our DFT code for the crystal's own cell, whose atoms were relaxed likewise, but on a k-mesh and with its symmetry kept. That widened the gap by 0.26 eV. DD-RSH-CAM's share of exact exchange falls from 100% at short range to 19% at long range, which is the inverse of the crystal's electronic permittivity, and is half way between at 0.3 Å. Where a band edge is made of d levels whose shell isn't full, DD-RSH-CAM's gap can be far too wide: by 1 to 3 eV in the monoxides from MnO to NiO (Liu et al., 2020, J. Phys.: Condens. Matter 32, 015502). In our tests it is 0.7 eV too wide in TiO₂, whose shell is empty, and in LiCoO₂, whose cobalt has no moment, it is 6.5 eV where HSE06 gives 4.2.", "The study in r²SCAN has these doubts. At a charge of +1, but for the move of the valence-band top to HSE06's, holes are bound hardly more deeply than in the perfect crystal, if at all, and may lie on the host. So that charge isn't counted. Whether a charge more positive than 0 is stable isn't known, since that turns on an energy that this method can't give. The hybrid started only from its structures and what those became in the other hybrid, so a level beside a charge of +1 isn't settled here either.", "At each structure's end our DFT code searched for a lower electronic state, with the net spin free. The atoms were held in that search, so it can miss a state that is lower only once they have moved. At a charge of +1 the state that counts is that search's, with four unpaired electrons, and lies 2.90 eV below the state with no net spin from which the search began, which is part of its gain on relaxing.", "At a charge of +1 the defect was also relaxed from the structure and spin that it has in HSE06, which gave no clearly lower state that it holds tightly.", "With r²SCAN, VASP also relaxed the states that are stable or nearly so in a larger supercell, of 130 atoms whose images lie 12.7 Å apart, and corrected them likewise. That changed their energies by +0.12 eV at +1, +0.03 eV at −1, +0.16 eV at −2 and +0.28 eV at −3. DD-RSH-CAM wasn't run in that cell, and its energies at those charges are given the same changes. A still larger cell might move a level by up to as much again, either way. Any other charge takes the change of the nearest one that was repeated.", "As the Fermi level rises through the gap, the defect's charge seems to go from +1 to −2, then −3. (+1/−2) isn't settled: at a charge of 0, a further hole may well be held like the one before it, but this method can't show by how much. The charge of +1 may not be stable at all, since the state at a charge of 0 may lie lower. (−2/−3) lies 4.49 eV above the valence-band top and 0.70 eV below the conduction-band bottom.", "Counting from the valence-band top, the study from r²SCAN's energies, in HSE06's gap of 4.0 eV, has (+1/−1) unsettled at 0.61 eV; (−1/−2) at 1.59 eV; (−2/−3) at 2.81 eV. That puts (−1/−2) 2.37 eV and (−2/−3) 1.15 eV below HSE06's conduction-band bottom. Not all of that study's levels are settled.", "At a charge of −3, it has 6 O at 2.17 to 2.36 Å, where Ti had 6 O at 1.82 to 2.22 Å. At a charge of −2, with one unpaired electron and 87% of the atoms' spin on one Cu, it has 6 O at 2.06 to 2.27 Å, where Ti had 6 O at 1.82 to 2.22 Å. At a charge of +1, with four unpaired electrons and 79% of the atoms' spin on one Cu and two O, it has 6 O at 1.94 to 2.05 Å, where Ti had 6 O at 1.82 to 2.22 Å, and lies 0.3 Å off the site.", "The defect's own relaxation in DD-RSH-CAM gained 3.33 eV at +1, 0.07 eV at −1, 0.15 eV at −2 and 0.42 eV at −3.", "The following capture's numbers are only for information, and aren't settled, since one of its two states isn't counted as stable. At a charge of −1 the defect can capture an electron from the conduction-band bottom, which frees 4.25 eV. The atoms then move, by 1.6 amu^½ Å in mass-weighted distance, and give 1.33 eV to phonons, so the emission peaks at 2.92 eV. Of that relaxation, 0.47 eV is the correction for the cell's size, mostly for the ions' polarisation beyond it. The motion and its forces are only those within the cell. By the forces that set off that motion, the phonons' mean energy is 76 meV, and so the Huang–Rhys factor is 17. That makes the band 0.75 eV wide at half its height in the cold, and 0.79 eV at 300 K. The two states' parabolas cross 1.6 eV up, which is the classical barrier to capture without light. Any error in DD-RSH-CAM's gap passes into these energies. This capture is at the level (−1/−2), 0.94 eV above the valence-band top and 4.25 eV below the conduction-band bottom. That isn't among the levels above, since the state at a charge of −1 misses being stable by 0.27 eV where it comes nearest. In that state, with two unpaired electrons and 63% of the atoms' spin on one Cu, it has 6 O at 1.96 to 2.14 Å, where Ti had 6 O at 1.82 to 2.22 Å.", "Where Cu has a partly filled d or f shell, its levels are less sure, since its starting structures and spins come from semilocal functionals, and a hybrid too can misplace such a shell.", "These further numbers aren't settled. By DD-RSH-CAM's own states, at +1, −1, −2 and −3, (+1/−2) lies 1.21 eV above the valence-band top.", "The search can miss holes that are trapped on separate anions, and the hybrid was given a further start for them only where its notes say so, on one choice of atoms. So a state with several holes may lie lower than any here, by some tenths of an eV or more, which would move or add levels on the valence band's side."]}, "run_times": ["HSE06 single point, with a search for lower states, in our DFT code, 2 runs (60 atoms): 247 to 739 s each on 8 vCPUs (AMD EPYC).", "HSE06 relaxation, with a search for lower states, in our DFT code, 6 runs (60 atoms): 240 to 5,169 s each on 8 vCPUs (AMD EPYC, Intel Xeon).", "HSE06 band edges of the host in our DFT code (5 atoms): 7 s on 16 vCPUs (AMD EPYC).", "HSE06 relaxation of the host's own cell in our DFT code (5 atoms): 13 s on 8 vCPUs (AMD EPYC).", "HSE06 band edges of the host in our DFT code (5 atoms): 16 s on 8 vCPUs (Intel Xeon).", "DD-RSH-CAM single point, with a search for lower states, in our DFT code, 2 runs (60 atoms): 341 to 1,654 s each on 8 vCPUs (AMD EPYC, Intel Xeon).", "DD-RSH-CAM relaxation, with a search for lower states, in our DFT code, 6 runs (60 atoms): 403 to 11,786 s each on 8 vCPUs (AMD EPYC, Intel Xeon).", "DD-RSH-CAM band edges of the host in our DFT code (5 atoms): 13 s on 16 vCPUs (AMD EPYC).", "DD-RSH-CAM relaxation of the host's own cell in our DFT code (5 atoms): 23 s on 8 vCPUs (AMD EPYC).", "DD-RSH-CAM band edges of the host in our DFT code (5 atoms): 83 s on 8 vCPUs (Intel Xeon).", "HSE06 single point of a reference in our DFT code, 2 runs (1 to 2 atoms): 37 to 38 s each on 8 vCPUs (AMD EPYC).", "r²SCAN single point, with a search for lower states, in our DFT code, 5 runs (60 atoms): 25 to 194 s each on 8 vCPUs (AMD EPYC, Intel Xeon).", "r²SCAN single point of a reference in our DFT code, 2 runs (1 to 2 atoms): 4 to 6 s each on 8 vCPUs (AMD EPYC).", "G₀W₀ of the host in our DFT code (5 atoms): 6 s on 16 vCPUs (AMD EPYC).", "G₀W₀ of a doped supercell in our DFT code (60 atoms): 103 s on 16 vCPUs (Intel Xeon)."]}